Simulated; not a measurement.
{"formula": "BaSrBiInO6", "space_group": "F-43m", "property": "Bader charges", "method": {"name": "r²SCAN, with Bader's analysis of the density", "program": "our DFT code", "known_error": "In our tests on over 100 crystals, our DFT code's and VASP's mean charges of an element differed by 0.01 e in the median, and by about 0.3 e at most, in perchlorates, where our DFT code's match a calculation with all the electrons."}, "notes": ["A Bader charge is not an oxidation state: in a salt it's usually smaller, and in an alloy it also counts how the atoms share the space.", "Our own script averages the atoms' charges, and gives any maximum of the density on a bond between two like atoms of a non-metal or metalloid to those atoms.", "The values leave out spin–orbit coupling.", "The remaining notes are on the crystal's structure and ground state.", "The gap of an oxide of Zn, Cd, In or tetravalent Sn in r²SCAN is often half the real one."], "values": {"mean_charges_e": {"Ba": 1.59, "Sr": 1.66, "Bi": 2.65, "In": 2.03, "O": -1.32}, "mean_basin_volumes_Å3": {"Ba": 22.6, "Sr": 18.1, "Bi": 11.6, "In": 10.7, "O": 14.2}}, "structure": {"cell": {"a": 8.398}, "sites": [["Ba", "4a", 0, 0, 0], ["Sr", "4b", 0.5, 0.5, 0.5], ["Bi", "4c", 0.25, 0.25, 0.25], ["In", "4d", 0.75, 0.75, 0.75], ["O", "24g", 0.0028, 0.25, 0.25]], "relaxed_in": "r²SCAN", "starting_structure": "a calculated one from the Materials Project"}, "ground_state": {"method": "r²SCAN", "program": "our DFT code", "energy_above_hull_meV_per_atom": 46, "magnetic_order": "none"}, "notes_on_the_results": {"notes": ["The remaining notes are on the crystal's structure and ground state.", "Another structure of this formula, one from the Materials Project in space group P4_2/nnm, lies 33 meV per atom below the crystal."]}, "run_times": {"this_property": ["Our DFT code, r²SCAN single point with Bader charges (10 atoms, 7×7×7 k-mesh): 8 s on 4 vCPUs (AMD EPYC)."]}}